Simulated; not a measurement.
{"material": "amorphous SiO₂/largely crystalline HfO₂ with an oxide layer of 75% Ac and 25% Y", "family": "dipole layers between amorphous silica and largely crystalline hafnia", "design": {"dopant": "Y", "codopant": "Ac", "share": 75}, "added_cations_1e14_per_cm2": {"Ac": 5.44, "Y": 1.81}, "method": "Learned potentials made this structure. NEP89 quenched the two films, and PET-MAD relaxed them, and then, with every mass set to 25 u, melted the middle of the stack at 5000 K, held it at 3200 K for 4.5 ps, cooled it to 1400 K in 9 ps and then to 100 K, and relaxed it. r²SCAN at 500 eV (PAW, Γ point, dipole correction) then relaxed it for up to 12 steps, towards 0.12 eV/Å. Atoms tagged 0 stayed where the potentials put them, and those tagged 2 moved as one body. The undoped stacks' and crystalline oxides' values were calculated beforehand in the DFT code, with the same PAW files. A threshold shift is the vacuum step of a blank, which is the same stack with a layer of HfO₂, less this stack's.", "check_against_measurements": "This method missed its check: for six elements, differences between mean shifts were 0.32 V off, where 0.25 was allowed and predicting no change gives 0.44. That supports a large change's direction, and not its size. The other quantities are unchecked. No measured shift was compared for Ac. Measured with Y alone, in other stacks: −0.14 V for 0.1 nm of its oxide, and −0.22 V for 0.7 nm (Zheng et al., IEEE Transactions on Electron Devices, 2022).", "limits": "There is no silicon channel, gate metal or fixed charge, and the layer was put at the interface by hand. The potentials have no explicit long-range electrostatics. PET-MAD's energies favour large dipoles more than r²SCAN's do, so it probably exaggerates differences between layers. The slab's free faces can set its gap. The melt's height is fixed by an assumed volume for each oxide, which the added thickness mostly repeats.", "note": "This is one small glass. Its step scatters from glass to glass by 0.6 to 1.2 V, depending on the layer, so only the mean of many is a prediction. A state's shares are as the DFT code divides it among the atoms, and another division would give other shares.", "zero_of_the_shifts": "The blank only adds HfO₂ to HfO₂, which should shift nothing, yet its vacuum step lies 0.26 ± 0.05 V from that of the stack with no layer, for an unknown cause. So the zero of these shifts is unsure by about that much, and those from the blank were mostly more negative than the measured ones.", "threshold_shift_of_all_cells_V": {"mean": -0.555, "standard_error": 0.07, "cells": 128, "mean_from_the_stack_with_no_layer": -0.291}, "r2SCAN": {"vacuum_step_hafnia_less_silica_eV": -0.39, "slab_gap_eV": 4.11, "highest_filled_state_shares": {"O": 0.95, "Si": 0.0, "Hf": 0.05, "Ac": 0.0, "Y": 0.0}, "lowest_empty_state_shares": {"O": 0.63, "Si": 0.09, "Hf": 0.12, "Ac": 0.12, "Y": 0.04}, "threshold_shift_V": -0.962, "largest_force_left_eV_per_angstrom": 0.293, "dopants": {"Ac": {"effective_coordination_number": 5.79, "oxygen_bond_angstrom": 2.547, "share_of_its_oxygens_on_Si": 0.52, "share_of_its_oxygens_on_Hf": 0.61}, "Y": {"effective_coordination_number": 5.25, "oxygen_bond_angstrom": 2.268, "share_of_its_oxygens_on_Si": 0.55, "share_of_its_oxygens_on_Hf": 0.55}}, "Si_O_Si_bridges": 41, "oxygens_on_one_Si": 14, "O_O_bonds": 0}, "structure_from_the_learned_potentials": {"cell_angstrom": [10.5, 10.5, 29.0], "elements": "O O O O Si O O Si O Si O Si O O O O O Si Si O O Si Si Si O Si O O O Si O O O Si Si O O O Si O Si O O Si O Si O O Si O O O O O Si O O O O O O Si O Si Si O O O Si O O Si O O Hf O O O O O Hf O Hf Hf O O O Hf Hf O Hf Hf O O Hf Hf O O O O O O O O O Hf O O Hf Hf O O O O O O O Hf O O O Hf Hf Hf O Hf Hf O O O Hf O O O Hf O O O Hf O Hf O Hf O Ac Y Ac O Ac Y O O O Ac O O Ac Ac O O O O O O", "tags": "11101010110011101010101001111111010100000111000000000001100111001111000111221212221211212222211111112212122121221211212111211122221221122111212211111111111111111111", "positions_angstrom": [[4.396, 7.968, 15.211], [7.923, 8.263, 9.598], [8.177, 4.058, 11.301], [5.884, 2.443, 5.322], [1.092, 5.083, 12.218], [0.564, 1.267, 5.236], [8.142, 6.556, 11.578], [8.22, 1.629, 8.121], [8.718, 5.887, 9.15], [2.709, 6.185, 9.942], [4.979, 0.571, 7.087], [3.121, 4.092, 7.504], [10.492, 5.118, 10.972], [10.461, 0.436, 11.584], [1.63, 9.045, 12.428], [8.508, 2.124, 5.082], [9.369, 8.651, 11.978], [9.2, 8.319, 5.699], [1.463, 8.658, 8.778], [8.0, 7.351, 5.093], [5.563, 0.816, 9.714], [5.835, 0.018, 8.34], [7.948, 8.172, 11.23], [1.862, 1.843, 8.599], [3.276, 1.653, 5.453], [4.227, 8.109, 8.728], [8.74, 1.304, 9.684], [3.025, 5.024, 8.864], [0.614, 3.183, 15.409], [4.277, 6.358, 15.304], [0.436, 5.962, 13.366], [0.309, 9.708, 9.325], [7.012, 6.582, 7.37], [8.924, 5.377, 10.684], [3.934, 6.487, 5.991], [3.014, 9.175, 9.012], [9.583, 1.3, 7.318], [5.411, 6.386, 5.297], [4.66, 1.943, 6.271], [0.157, 7.94, 5.049], [6.974, 6.236, 5.768], [7.632, 8.868, 15.156], [3.157, 1.728, 9.496], [10.22, 0.633, 9.982], [1.915, 0.639, 7.507], [9.534, 1.0, 5.715], [1.792, 3.168, 7.636], [2.84, 7.321, 5.132], [8.152, 7.243, 8.33], [7.395, 0.229, 7.933], [2.162, 9.77, 5.246], [4.149, 7.168, 7.433], [7.429, 4.682, 5.45], [3.195, 5.057, 6.216], [1.643, 8.293, 5.629], [4.052, 0.963, 11.882], [1.478, 7.206, 9.558], [9.048, 9.944, 5.448], [7.467, 2.858, 7.363], [6.746, 8.875, 12.006], [4.872, 3.223, 10.745], [8.157, 3.385, 12.806], [4.41, 3.12, 7.36], [1.981, 0.748, 5.862], [4.43, 1.722, 10.483], [0.636, 1.879, 9.593], [5.577, 8.95, 8.609], [4.095, 7.119, 10.039], [7.337, 3.072, 5.755], [9.196, 7.953, 7.302], [1.437, 8.235, 7.226], [0.139, 9.569, 12.51], [8.339, 1.829, 15.777], [0.39, 8.783, 20.347], [2.19, 0.578, 23.523], [0.437, 6.976, 23.947], [3.822, 3.266, 20.231], [2.193, 9.824, 21.938], [7.311, 8.995, 20.191], [5.69, 9.832, 21.935], [9.189, 0.579, 23.521], [5.69, 7.305, 22.136], [9.106, 9.733, 19.82], [5.69, 0.582, 23.519], [9.417, 8.895, 18.016], [2.135, 8.245, 18.21], [5.69, 2.055, 22.129], [7.444, 1.697, 17.689], [7.441, 8.418, 22.419], [7.44, 4.536, 23.892], [5.689, 5.831, 23.524], [0.441, 3.164, 22.421], [3.941, 4.535, 23.895], [1.252, 0.506, 18.626], [5.949, 8.982, 16.235], [8.996, 7.005, 17.596], [3.552, 0.606, 19.808], [3.245, 2.096, 17.281], [6.934, 7.328, 17.312], [5.779, 5.712, 15.061], [0.44, 4.534, 23.892], [9.19, 7.3, 22.126], [5.146, 10.302, 14.435], [7.443, 6.978, 23.946], [5.442, 5.39, 19.017], [7.441, 3.168, 22.418], [2.19, 7.297, 22.132], [5.128, 9.219, 18.018], [3.939, 8.416, 22.422], [9.443, 4.002, 19.655], [7.44, 9.786, 23.894], [0.438, 9.784, 23.889], [9.101, 3.253, 17.817], [2.19, 2.047, 22.131], [7.6, 3.42, 20.279], [3.92, 8.497, 20.32], [3.938, 6.977, 23.951], [6.216, 5.439, 17.094], [9.191, 2.05, 22.131], [4.057, 5.825, 16.861], [8.262, 5.342, 16.451], [2.323, 2.267, 19.138], [3.939, 3.168, 22.42], [4.101, 1.145, 15.687], [10.238, 10.11, 13.994], [2.178, 9.565, 19.75], [2.189, 5.828, 23.524], [5.689, 4.583, 21.937], [3.939, 1.727, 23.946], [3.941, 9.786, 23.896], [5.713, 3.491, 19.653], [7.439, 1.729, 23.944], [9.187, 9.828, 21.936], [6.151, 0.576, 16.512], [5.37, 10.043, 19.781], [9.191, 4.577, 21.934], [0.44, 1.725, 23.95], [0.563, 3.018, 20.215], [9.209, 3.576, 15.796], [10.279, 7.263, 16.117], [9.19, 5.83, 23.518], [6.028, 1.417, 19.209], [0.441, 8.414, 22.418], [2.192, 4.576, 21.939], [7.591, 0.393, 13.853], [0.916, 1.83, 13.63], [0.857, 9.46, 16.558], [9.663, 5.861, 19.052], [4.026, 9.254, 12.623], [2.536, 4.017, 16.176], [1.641, 3.604, 12.65], [2.377, 0.414, 15.026], [9.305, 2.285, 13.149], [3.082, 6.16, 19.342], [6.344, 3.458, 17.615], [3.207, 5.578, 14.428], [8.913, 6.861, 14.167], [4.584, 4.042, 12.831], [3.931, 2.829, 14.77], [2.49, 5.668, 11.464], [2.068, 4.219, 18.273], [8.426, 4.477, 14.003], [8.705, 0.892, 18.944], [6.719, 2.696, 13.069]]}, "structure_after_r2SCAN": {"cell_angstrom": [10.5, 10.5, 29.0], "elements": "O O O O Si O O Si O Si O Si O O O O O Si Si O O Si Si Si O Si O O O Si O O O Si Si O O O Si O Si O O Si O Si O O Si O O O O O Si O O O O O O Si O Si Si O O O Si O O Si O O Hf O O O O O Hf O Hf Hf O O O Hf Hf O Hf Hf O O Hf Hf O O O O O O O O O Hf O O Hf Hf O O O O O O O Hf O O O Hf Hf Hf O Hf Hf O O O Hf O O O Hf O O O Hf O Hf O Hf O Ac Y Ac O Ac Y O O O Ac O O Ac Ac O O O O O O", "tags": "11101010110011101010101001111111010100000111000000000001100111001111000111221212221211212222211111112212122121221211212111211122221221122111212211111111111111111111", "positions_angstrom": [[4.128, 7.923, 14.872], [7.862, 8.287, 9.537], [8.076, 4.056, 11.175], [5.884, 2.443, 5.322], [0.996, 5.072, 12.178], [0.564, 1.267, 5.236], [8.077, 6.56, 11.476], [8.22, 1.629, 8.121], [8.736, 5.894, 9.092], [2.666, 6.178, 9.935], [4.979, 0.571, 7.087], [3.121, 4.092, 7.504], [10.435, 5.062, 10.896], [10.487, 0.452, 11.559], [1.51, 9.021, 12.474], [8.508, 2.124, 5.082], [9.288, 8.688, 11.841], [9.2, 8.319, 5.699], [1.442, 8.668, 8.778], [8.0, 7.351, 5.093], [5.579, 0.833, 9.702], [5.835, 0.018, 8.34], [7.861, 8.18, 11.159], [1.862, 1.843, 8.599], [3.276, 1.653, 5.453], [4.2, 8.109, 8.732], [8.736, 1.327, 9.675], [3.004, 5.035, 8.844], [0.366, 3.298, 15.317], [3.93, 6.333, 15.063], [0.289, 5.99, 13.261], [0.295, 9.729, 9.297], [7.012, 6.582, 7.37], [8.875, 5.361, 10.625], [3.934, 6.487, 5.991], [2.992, 9.18, 9.008], [9.583, 1.3, 7.318], [5.411, 6.386, 5.297], [4.66, 1.943, 6.271], [0.157, 7.94, 5.049], [6.974, 6.236, 5.768], [7.287, 8.731, 14.99], [3.153, 1.658, 9.475], [10.215, 0.654, 9.972], [1.915, 0.639, 7.507], [9.534, 1.0, 5.715], [1.792, 3.168, 7.636], [2.84, 7.321, 5.132], [8.152, 7.243, 8.33], [7.395, 0.229, 7.933], [2.162, 9.77, 5.246], [4.149, 7.168, 7.433], [7.429, 4.682, 5.45], [3.195, 5.057, 6.216], [1.643, 8.293, 5.629], [4.052, 1.047, 11.877], [1.446, 7.214, 9.548], [9.048, 9.944, 5.448], [7.467, 2.858, 7.363], [6.644, 8.832, 11.945], [4.82, 3.272, 10.633], [8.015, 3.374, 12.675], [4.41, 3.12, 7.36], [1.981, 0.748, 5.862], [4.437, 1.75, 10.454], [0.625, 1.9, 9.572], [5.542, 8.958, 8.6], [4.052, 7.118, 10.036], [7.337, 3.072, 5.755], [9.196, 7.953, 7.302], [1.437, 8.235, 7.226], [0.026, 9.572, 12.473], [8.222, 2.046, 15.644], [-0.078, 9.007, 20.158], [1.72, 0.829, 23.32], [-0.032, 7.228, 23.744], [3.375, 3.489, 20.064], [1.724, 10.076, 21.736], [6.804, 9.234, 19.93], [5.221, 10.083, 21.732], [8.719, 0.83, 23.318], [5.22, 7.556, 21.933], [8.646, 9.917, 19.615], [5.22, 0.833, 23.316], [8.876, 9.127, 17.782], [1.692, 8.337, 18.135], [5.22, 2.306, 21.926], [7.24, 1.846, 17.515], [6.971, 8.67, 22.216], [6.971, 4.788, 23.689], [5.22, 6.082, 23.321], [-0.028, 3.416, 22.218], [3.472, 4.787, 23.692], [0.88, 0.676, 18.463], [5.619, 9.006, 16.04], [8.474, 7.211, 17.423], [3.153, 0.791, 19.739], [3.006, 2.272, 17.375], [6.349, 7.448, 17.256], [5.407, 5.623, 14.853], [-0.03, 4.786, 23.689], [8.721, 7.551, 21.923], [4.818, 10.332, 14.519], [6.973, 7.23, 23.743], [5.012, 5.405, 18.78], [6.971, 3.42, 22.215], [1.72, 7.548, 21.93], [4.351, 9.88, 17.482], [3.469, 8.668, 22.22], [8.951, 4.272, 19.541], [6.971, 10.038, 23.691], [-0.031, 10.035, 23.686], [8.737, 3.504, 17.709], [1.72, 2.299, 21.928], [7.108, 3.627, 20.083], [3.528, 8.681, 20.085], [3.468, 7.228, 23.748], [5.821, 5.485, 16.892], [8.722, 2.302, 21.928], [3.687, 5.937, 16.656], [7.848, 5.544, 16.263], [1.857, 2.457, 19.056], [3.47, 3.419, 22.218], [3.777, 1.052, 15.914], [10.014, 10.096, 13.934], [1.742, 9.734, 19.577], [1.72, 6.079, 23.321], [5.22, 4.834, 21.734], [3.47, 1.979, 23.744], [3.472, 10.037, 23.693], [5.258, 3.509, 19.378], [6.969, 1.98, 23.741], [8.718, 10.079, 21.733], [6.356, 0.466, 16.347], [4.874, 10.221, 19.477], [8.721, 4.828, 21.732], [-0.03, 1.977, 23.747], [0.086, 3.296, 20.068], [9.003, 3.8, 15.727], [9.908, 7.318, 16.073], [8.72, 6.082, 23.315], [5.682, 1.509, 18.938], [-0.029, 8.665, 22.215], [1.723, 4.828, 21.737], [7.364, 0.474, 13.895], [0.672, 1.875, 13.618], [0.487, 9.505, 16.406], [9.074, 6.129, 18.928], [3.925, 9.246, 12.562], [2.31, 4.026, 16.07], [1.503, 3.574, 12.603], [2.04, 0.578, 15.137], [9.127, 2.232, 12.952], [2.67, 6.223, 19.2], [5.999, 3.514, 17.368], [2.856, 5.487, 14.264], [8.711, 6.911, 14.015], [4.338, 3.838, 12.842], [3.797, 2.736, 14.91], [2.408, 5.636, 11.43], [1.608, 4.334, 18.099], [8.292, 4.485, 13.856], [8.42, 1.176, 18.925], [6.583, 2.695, 12.961]]}, "run_times": ["melt and quench of 2 cells with the learned potential PET-MAD, 64 runs (164 atoms): 2,298 to 8,428 s each on 4 vCPUs (AMD EPYC, Intel Xeon).", "r²SCAN relaxation, 128 runs (164 atoms): 363 to 3,059 s each on 16 vCPUs (AMD EPYC, Intel Xeon).", "HSE06 single point, 4 runs (164 atoms): 1,008 to 1,417 s each on 16 vCPUs (AMD EPYC, Intel Xeon)."]}